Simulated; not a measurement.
{"formula": "Nb2FeCoIr2Zn2", "space_group": "P-4m2", "property": "altermagnetism and spin splitting", "method": {"name": "r²SCAN", "program": "dft", "known_error": "Its classing of a given order agreed with a second analysis for all 137 antiferromagnets in our tests, so it is as sure as the calculated order and structure."}, "notes": ["The values leave out spin–orbit coupling.", "The remaining notes are on the crystal's structure and ground state.", "r²SCAN puts the magnetic metals Cr, Fe and Co too low in energy beside many of their compounds, so one that has been made can seem unstable, most of all where that element is among its competing phases.", "r²SCAN can give a metal moments that are too large, or that the real one lacks, and can choose the wrong order."], "caution": "The crystal's structure or ground state is in some doubt; see the notes after the results.", "values": {"is_altermagnet": false, "largest_spin_moment_within_a_sphere_μB": 2.54}, "structure": {"cell": {"a": 4.326, "c": 6.095}, "sites": [["Nb", "2g", 0, 0.5, 0.2495], ["Fe", "1a", 0, 0, 0], ["Co", "1c", 0.5, 0.5, 0.5], ["Ir", "1b", 0.5, 0.5, 0], ["Ir", "1d", 0, 0, 0.5], ["Zn", "2g", 0, 0.5, 0.7484]], "relaxed_in": "r²SCAN", "starting_structure": "a calculated one from the Open Quantum Materials Database"}, "ground_state": {"method": "r²SCAN", "program": "dft", "energy_above_hull_meV_per_atom": 69, "magnetic_order": "antiferromagnetic"}, "notes_on_the_results": {"notes": ["In the calculated order, spins are opposed in half of the Co–Fe pairs at 4.32 Å and in all of the Co–Co pairs at 4.33 Å. The real crystal's pattern can be another.", "It isn't an altermagnet, since a translation takes one spin's atoms to the other's, which makes the two spins' bands the same at every k-point. None of the orders that were searched is one.", "The remaining notes are on the crystal's structure and ground state.", "In its magnetic order, a distortion strains the crystal by up to 0.3%, which is averaged out in the structure that is given."]}}